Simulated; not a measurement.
{"formula": "AgTeO3", "space_group": "P2_1/c", "property": "orbital make-up of the electronic states", "method": {"name": "r²SCAN, with Löwdin's projections of the states", "program": "our DFT code", "known_error": "In our tests on 61 crystals, our DFT code and VASP agreed within 0.05 eV on a centre and 1 point on a share nine times in ten, but another choice of orbitals often changes a share by 10 to 60% of itself, and typically moves a centre by 0.1 eV, or by 0.3 for an early metal's d and 0.7 for a metal's p."}, "notes": ["Our DFT code projects the states on free atoms' orbitals, made orthogonal by Löwdin's method, and our own script averages over energy, so counts and shares are approximate.", "A shell's centre is the mean energy of the middle 80% of its filled states, over all its element's atoms, and its marks are the means around their 10% and 90% points. Its count includes its share of the bonds, so a formally empty shell has one too.", "What a shell has below the lowest energy that is counted, as in the 2s bands of N, O and F, is left out, so its count can be short.", "Energies are from the valence-band top, and states are counted down to −12 eV, or −17 for Te 5s. A shell may have gaps between its marks, so its centre is a mean and needn't be a level. Weight in a distant band can pull a mark far out, and the centre too.", "The shares of the highest filled and the lowest empty state are means over any states that are degenerate with them. Those within 0.3 eV can differ, since a flatter band nearby can outweigh that state.", "The rest of the states lies in shells that aren't named, such as most elements' outer s, or in no orbital, as between the atoms. Most metals' empty p shells aren't projected on, so their neighbours' counts and shares take in part of that weight.", "These states are calculated without spin–orbit coupling, which would split Te 5p.", "The remaining notes are on the crystal's structure and ground state.", "r²SCAN puts Cu's and Ag's filled d levels too high, so such a compound's gap is typically 0.8 to 1.5 eV too narrow, and can close."], "values": {"filled_shells": {"Ag 4d": {"electrons_per_atom": 9.9, "centre_eV": -1.51, "lower_mark_eV": -3.2, "upper_mark_eV": -0.4}, "Te 5s": {"electrons_per_atom": 1.1, "centre_eV": -9.38, "lower_mark_eV": -11.6, "upper_mark_eV": -1.6}, "Te 5p": {"electrons_per_atom": 1.6, "centre_eV": -5.5, "lower_mark_eV": -7.8, "upper_mark_eV": -1.7}, "O 2p": {"electrons_per_atom": 5.0, "centre_eV": -3.4, "lower_mark_eV": -7.0, "upper_mark_eV": -0.8}}, "shares_within_0.3_eV_of_the_valence_band_top_percent": {"Ag 4d": 52, "O 2p": 44, "Te 5p": 1, "Te 5s": 1, "the rest": 2}, "shares_within_0.3_eV_of_the_conduction_band_bottom_percent": {"O 2p": 36, "Te 5s": 22, "Te 5p": 12, "Ag 4d": 2, "the rest": 29}, "shares_of_the_highest_filled_state_percent": {"Ag 4d": 54, "O 2p": 44, "the rest": 2}, "shares_of_the_lowest_empty_state_percent": {"O 2p": 32, "Te 5s": 20, "Te 5p": 12, "Ag 4d": 1, "the rest": 35}}, "structure": {"cell": {"a": 5.963, "b": 11.628, "c": 9.058, "beta": 118.91}, "sites": [["Ag", "4e", 0.0689, 0.1749, 0.2188], ["Ag", "4e", 0.1051, 0.6427, 0.0351], ["Te", "4e", 0.4092, 0.1242, 0.0071], ["Te", "4e", 0.4282, 0.5747, 0.8128], ["O", "4e", 0.0894, 0.1871, 0.9395], ["O", "4e", 0.2743, 0.042, 0.4841], ["O", "4e", 0.2745, 0.5367, 0.445], ["O", "4e", 0.3597, 0.1459, 0.7751], ["O", "4e", 0.3884, 0.7399, 0.915], ["O", "4e", 0.4785, 0.0891, 0.2362]], "relaxed_in": "r²SCAN", "starting_structure": "a calculated one from the Materials Project"}, "ground_state": {"method": "r²SCAN", "program": "our DFT code", "energy_above_hull_meV_per_atom": 0, "magnetic_order": "none"}, "run_times": {"this_property": ["Our DFT code, r²SCAN single point with density of states (40 atoms, 60 k-points, 350-point k-mesh for the density of states): 83 s on 16 vCPUs (AMD EPYC)."]}}